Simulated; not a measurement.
{"formula": "ScNb4C4", "space_group": "I4/m", "property": "surface energy and work function", "of": {"face": "(3 1 0)", "termination": "Nb, with ScNb2C4 at 0.17 Å beneath it as cut"}, "method": {"name": "r²SCAN on a slab", "program": "dft", "known_error": "In our r²SCAN tests, work functions were 0.2 eV too low on average and up to 0.7 (37 faces of 16 crystals), and five elements' mean surface energies within 21% of measurement; compounds' are untested."}, "notes": ["The surface stress is rough: in our test on one face of a metal, it went from 0.8 to 1.9 N/m with the mesh and the thickness.", "The cut breaks 23.8 Nb–Nb (3.08 to 3.45 Å), 15.9 Sc–Nb (3.05 to 3.30 Å), 11.9 Nb–C (2.09 to 2.32 Å) and 4.0 Sc–C (2.29 Å) bonds per nm², for the two new faces together.", "The slab is bare and stoichiometric. A learned potential (PET-OMat) chose its cut and starting positions, from which r²SCAN relaxed it. A reconstruction may have been missed, and no other thickness was tried."], "values": {"surface_energy_J_per_m2": 1.98, "work_function_eV": 3.62, "tensile_surface_stress_averaged_over_directions_N_per_m": 3.4, "outer_atoms_move_out_from_slab_middle_A": {"Nb": -0.26}}, "structure": {"cell": {"a": 7.18, "c": 4.446}, "sites": [["Sc", "2a", 0, 0, 0], ["Nb", "8h", 0.1808, 0.3841, 0], ["C", "8h", 0.0992, 0.6973, 0]], "relaxed_in": "r²SCAN", "starting_structure": "a calculated one from the Alexandria database", "slab": {"atoms": 45, "thickness_A": 11.4, "surface_cell": {"a": 4.45, "b": 11.57, "gamma": 78.9}}}, "ground_state": {"method": "r²SCAN", "program": "dft", "energy_above_hull_meV_per_atom": 0, "magnetic_order": "none"}, "run_times": {"this_property": ["The learned potential PET-OMat, first guess at the structure, which DFT may not use (9 atoms): 8 s on 4 vCPUs (Intel Xeon).", "The learned potential PET-OMat, screening and relaxations of candidate slabs, 4 runs (at most 112 atoms): from 31 s (1 face) to 2.9 min (14 faces) on 16 vCPUs, summing to 4.7 min.", "r²SCAN relaxation in a fixed cell, 4 runs (cell with vacuum): from 38 s (45 atoms, 36 k-points, 6 steps) to 2.2 min (54 atoms, 36 k-points, 7 steps) on 16 vCPUs, summing to 4.3 min.", "r²SCAN single point, 5 runs: from 14 s (9 atoms, 1,800 k-points) to 39 s (54 atoms, 78 k-points, cell with vacuum) on 16 vCPUs (AMD EPYC), summing to 2.0 min.", "r²SCAN single point, 3 runs: from 31 s (9 atoms, 13×13×13 k-mesh) to 2.3 min (27 atoms, 169 k-points, cell with vacuum) on 4 vCPUs (AMD EPYC), summing to 4.3 min.", "Together these used 3.2 vCPU-hours.", "These runs were for 4 cuts of its faces together."]}}